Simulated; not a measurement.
{"formula": "Fe2Ti3Sb(PO4)6", "space_group": "P1", "property": "electric field gradients and quadrupole couplings", "method": {"name": "r²SCAN+U (U = 2.5 eV on Fe and 1.4 eV on Ti)", "program": "dft", "known_error": "In our tests on 74 crystals, none a known magnet or with a U, 83 quadrupole couplings lay typically 10% from the measured ones, but small ones can be far off, and in four salts with nearly degenerate d orbitals Fe's Mössbauer splittings were mostly 1.6 to 3 times too large."}, "notes": ["The gradients are for atoms at rest. Vzz is the tensor's principal value of largest size. A coupling is the size of eQVzz/h, for the isotope's tabulated quadrupole moment Q (Stone, IAEA, INDC(NDS)-0833, 2021). A site's number counts its element's sites in the structure's order.", "Spin–orbit coupling is left out, which can move the gradients at and beside Sb. In our tests it moved some heavy elements' by next to nothing, and Bi's in Bi₂Se₃ by over half.", "The gradients are those of the magnetic state, whose order, uneven filling of the orbitals or slight distortion can give a site a gradient or an asymmetry that the structure's symmetry forbids. Where it makes a site's atoms differ, the largest is given. An NQR line leaves out the hyperfine field of that order, which would split it.", "The remaining notes are on the crystal's structure and ground state.", "In our tests on oxides, the gap in r²SCAN with a U missed measured ones by 0.5 eV on average, and was about as often too wide as too narrow.", "r²SCAN+U can choose the wrong magnetic order, or give one to a crystal that really has none.", "With a U, an order of the d orbitals can distort a crystal far more than it really does."], "caution": "The crystal's structure or ground state is in some doubt; see the notes after the results.", "values": {"sites": {"Fe1": {"Vzz_1e21_V_per_m2": 20.4, "asymmetry": 0.66}, "Fe2": {"Vzz_1e21_V_per_m2": 17.2, "asymmetry": 0.11}, "Ti1": {"Vzz_1e21_V_per_m2": 1.16, "asymmetry": 0.32, "isotope": "49Ti", "quadrupole_coupling_size_MHz": 6.91, "highest_NQR_line_MHz": 1.47}, "Ti2": {"Vzz_1e21_V_per_m2": 1.46, "asymmetry": 0.31, "isotope": "49Ti", "quadrupole_coupling_size_MHz": 8.69, "highest_NQR_line_MHz": 1.84}, "Ti3": {"Vzz_1e21_V_per_m2": -7.99, "asymmetry": 0.25, "isotope": "49Ti", "quadrupole_coupling_size_MHz": 47.7, "highest_NQR_line_MHz": 10.2}, "Sb": {"Vzz_1e21_V_per_m2": -5.64, "asymmetry": 0.31, "Vzz_axis": "at 27° to its shortest bond (to O)", "isotope": "121Sb", "quadrupole_coupling_size_MHz": 74.0, "highest_NQR_line_MHz": 21.8}, "P1": {"Vzz_1e21_V_per_m2": -1.91, "asymmetry": 0.31}, "P2": {"Vzz_1e21_V_per_m2": -2.71, "asymmetry": 0.75}, "P3": {"Vzz_1e21_V_per_m2": -1.93, "asymmetry": 0.56}, "P4": {"Vzz_1e21_V_per_m2": -2.93, "asymmetry": 0.76}, "P5": {"Vzz_1e21_V_per_m2": -2.0, "asymmetry": 0.32}, "P6": {"Vzz_1e21_V_per_m2": -2.66, "asymmetry": 0.68}, "O1": {"Vzz_1e21_V_per_m2": 9.59, "asymmetry": 0.12, "isotope": "17O", "quadrupole_coupling_size_MHz": 5.94, "highest_NQR_line_MHz": 1.78}, "O2": {"Vzz_1e21_V_per_m2": 10.4, "asymmetry": 0.78, "isotope": "17O", "quadrupole_coupling_size_MHz": 6.45, "highest_NQR_line_MHz": 1.77}, "O3": {"Vzz_1e21_V_per_m2": 9.22, "asymmetry": 0.53, "isotope": "17O", "quadrupole_coupling_size_MHz": 5.71, "highest_NQR_line_MHz": 1.63}, "O4": {"Vzz_1e21_V_per_m2": 10.0, "asymmetry": 0.06, "isotope": "17O", "quadrupole_coupling_size_MHz": 6.21, "highest_NQR_line_MHz": 1.86}, "O5": {"Vzz_1e21_V_per_m2": 8.16, "asymmetry": 0.43, "isotope": "17O", "quadrupole_coupling_size_MHz": 5.05, "highest_NQR_line_MHz": 1.47}, "O6": {"Vzz_1e21_V_per_m2": 9.52, "asymmetry": 0.79, "isotope": "17O", "quadrupole_coupling_size_MHz": 5.89, "highest_NQR_line_MHz": 1.61}, "O7": {"Vzz_1e21_V_per_m2": 10.3, "asymmetry": 0.8, "isotope": "17O", "quadrupole_coupling_size_MHz": 6.4, "highest_NQR_line_MHz": 1.75}, "O8": {"Vzz_1e21_V_per_m2": 9.98, "asymmetry": 0.07, "isotope": "17O", "quadrupole_coupling_size_MHz": 6.18, "highest_NQR_line_MHz": 1.85}, "O9": {"Vzz_1e21_V_per_m2": 9.18, "asymmetry": 0.61, "isotope": "17O", "quadrupole_coupling_size_MHz": 5.68, "highest_NQR_line_MHz": 1.6}, "O10": {"Vzz_1e21_V_per_m2": 9.54, "asymmetry": 0.67, "isotope": "17O", "quadrupole_coupling_size_MHz": 5.91, "highest_NQR_line_MHz": 1.65}, "O11": {"Vzz_1e21_V_per_m2": 7.91, "asymmetry": 0.43, "isotope": "17O", "quadrupole_coupling_size_MHz": 4.9, "highest_NQR_line_MHz": 1.42}, "O12": {"Vzz_1e21_V_per_m2": 10.0, "asymmetry": 0.06, "isotope": "17O", "quadrupole_coupling_size_MHz": 6.21, "highest_NQR_line_MHz": 1.86}, "O13": {"Vzz_1e21_V_per_m2": 9.52, "asymmetry": 0.02, "isotope": "17O", "quadrupole_coupling_size_MHz": 5.89, "highest_NQR_line_MHz": 1.77}, "O14": {"Vzz_1e21_V_per_m2": 9.51, "asymmetry": 0.7, "isotope": "17O", "quadrupole_coupling_size_MHz": 5.89, "highest_NQR_line_MHz": 1.64}, "O15": {"Vzz_1e21_V_per_m2": 9.15, "asymmetry": 0.58, "isotope": "17O", "quadrupole_coupling_size_MHz": 5.66, "highest_NQR_line_MHz": 1.61}, "O16": {"Vzz_1e21_V_per_m2": 9.61, "asymmetry": 0.11, "isotope": "17O", "quadrupole_coupling_size_MHz": 5.95, "highest_NQR_line_MHz": 1.78}, "O17": {"Vzz_1e21_V_per_m2": 9.4, "asymmetry": 0.02, "isotope": "17O", "quadrupole_coupling_size_MHz": 5.82, "highest_NQR_line_MHz": 1.75}, "O18": {"Vzz_1e21_V_per_m2": 9.16, "asymmetry": 0.68, "isotope": "17O", "quadrupole_coupling_size_MHz": 5.67, "highest_NQR_line_MHz": 1.58}, "O19": {"Vzz_1e21_V_per_m2": 9.25, "asymmetry": 0.55, "isotope": "17O", "quadrupole_coupling_size_MHz": 5.72, "highest_NQR_line_MHz": 1.63}, "O20": {"Vzz_1e21_V_per_m2": 9.69, "asymmetry": 0.1, "isotope": "17O", "quadrupole_coupling_size_MHz": 6.0, "highest_NQR_line_MHz": 1.8}, "O21": {"Vzz_1e21_V_per_m2": 9.49, "asymmetry": 0.04, "isotope": "17O", "quadrupole_coupling_size_MHz": 5.88, "highest_NQR_line_MHz": 1.76}, "O22": {"Vzz_1e21_V_per_m2": 10.6, "asymmetry": 0.79, "isotope": "17O", "quadrupole_coupling_size_MHz": 6.55, "highest_NQR_line_MHz": 1.79}, "O23": {"Vzz_1e21_V_per_m2": 8.18, "asymmetry": 0.46, "isotope": "17O", "quadrupole_coupling_size_MHz": 5.06, "highest_NQR_line_MHz": 1.46}, "O24": {"Vzz_1e21_V_per_m2": 9.21, "asymmetry": 0.51, "isotope": "17O", "quadrupole_coupling_size_MHz": 5.7, "highest_NQR_line_MHz": 1.64}}}, "structure": {"cell": {"a": 8.404, "b": 8.476, "c": 8.479, "alpha": 61.98, "beta": 62.28, "gamma": 62.31}, "sites": [["Fe", "1a", 0, 0, 0], ["Fe", "1a", 0.497, 0.5015, 0.4952], ["Ti", "1a", 0.3453, 0.344, 0.3447], ["Ti", "1a", 0.6479, 0.6482, 0.6517], ["Ti", "1a", 0.855, 0.8592, 0.8555], ["Sb", "1a", 0.1482, 0.151, 0.1557], ["P", "1a", 0.0551, 0.7431, 0.4581], ["P", "1a", 0.2468, 0.5566, 0.9307], ["P", "1a", 0.4521, 0.053, 0.7459], ["P", "1a", 0.5566, 0.9298, 0.2494], ["P", "1a", 0.7439, 0.4536, 0.0544], ["P", "1a", 0.9262, 0.2514, 0.5541], ["O", "1a", 0.0304, 0.8044, 0.6116], ["O", "1a", 0.0542, 0.9038, 0.2666], ["O", "1a", 0.0924, 0.7459, 0.9411], ["O", "1a", 0.1008, 0.3199, 0.4685], ["O", "1a", 0.1817, 0.4228, 0.9234], ["O", "1a", 0.2451, 0.5808, 0.4288], ["O", "1a", 0.2592, 0.0551, 0.9058], ["O", "1a", 0.3138, 0.4742, 0.105], ["O", "1a", 0.4102, 0.5909, 0.7451], ["O", "1a", 0.4228, 0.2385, 0.5805], ["O", "1a", 0.4256, 0.9138, 0.1871], ["O", "1a", 0.4688, 0.1056, 0.3141], ["O", "1a", 0.5123, 0.885, 0.683], ["O", "1a", 0.5798, 0.4237, 0.2423], ["O", "1a", 0.5926, 0.747, 0.4142], ["O", "1a", 0.6076, 0.032, 0.8047], ["O", "1a", 0.6789, 0.5045, 0.8899], ["O", "1a", 0.7386, 0.4135, 0.5876], ["O", "1a", 0.7458, 0.9455, 0.0941], ["O", "1a", 0.8008, 0.6117, 0.0276], ["O", "1a", 0.8906, 0.6726, 0.518], ["O", "1a", 0.9047, 0.2612, 0.0612], ["O", "1a", 0.9152, 0.1882, 0.4213], ["O", "1a", 0.9416, 0.0962, 0.742]], "relaxed_in": "r²SCAN+U (U = 2.5 eV on Fe and 1.4 eV on Ti)", "starting_structure": "a calculated one from the Materials Project"}, "ground_state": {"method": "r²SCAN+U", "program": "dft", "energy_above_hull_meV_per_atom": 53, "magnetic_order": "ferromagnetic", "kind_of_order_is_decided_in_this_method": false}, "notes_on_the_results": {"notes": ["By Löwdin's projections, Sb's p orbital along the axis of Vzz holds 0.56 electrons, and the two across it 0.50 each on average. These counts move charge from anions to cations, so they compare only between sites with like neighbours, and to about 0.03 electron. In our tests an imbalance of under 0.2 electron followed the gradient poorly.", "The remaining notes are on the crystal's structure and ground state.", "The crystal's relaxation began in space group R3 with 36 atoms in the primitive cell, and didn't keep that symmetry.", "The magnetic order is undecided, since the lowest states are too close to rank with confidence.", "The electrons with a U may settle in several states, and this is the lowest that a search found in this cell."]}, "run_times": {"this_property": ["r²SCAN+U single point with electric field gradients (36 atoms, 144 k-points, spin-polarised): 5.0 min on 16 vCPUs (AMD EPYC).", "r²SCAN+U single point (36 atoms, 144 k-points, spin-polarised): 6.7 min on 16 vCPUs (AMD EPYC).", "Together these used 3.1 vCPU-hours."]}}